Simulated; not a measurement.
{"material": "amorphous Zn₄₃Sn₄₀Hf₁₇ oxide", "nominal_atomic_percent": {"Hf": 6.61, "O": 61.09, "Sn": 15.56, "Zn": 16.73}, "how_its_cells_were_made": "The learned potential PET-MAD-S 1.6 cooled 6 melts of about 102 atoms (starting temperature 3100 to 3700 K) at 70 to 200 K/ps, with its pressure corrected to DFT's, to 45% of their starting temperature, and then to 300 K in a few ps. VASP, in r²SCAN+rVV10 without spin, then relaxed each glass's atoms and volume at 0 K. Springs kept the hot anions from pairing. So fast a quench leaves more disorder than a real glass has, and the composition may really crystallise or unmix.", "cell": "Number 1 of 6. One cell's values scatter about the glass's.", "atoms_in_the_cell": {"Hf": 7, "O": 63, "Sn": 16, "Zn": 17}, "structure": {"method": "A learned potential's quench, last relaxed in r²SCAN+rVV10 by our DFT code.", "cubic_cell_side_angstrom": 10.726, "positions_angstrom": {"Hf": [[7.83, 5.56, 8.57], [9.19, 2.21, 1.96], [1.84, 1.45, 10.72], [5.57, 1.93, 5.9], [8.45, 3.97, 4.44], [9.57, 10.38, 4.49], [8.8, 8.31, 2.3]], "O": [[7.24, 7.44, 9.02], [2.33, 9.63, 7.86], [8.94, 6.21, 7.06], [0.81, 5.8, 8.68], [4.67, 7.57, 0.11], [10.39, 8.74, 8.3], [2.17, 10.42, 1.14], [5.62, 5.76, 8.09], [6.92, 3.75, 8.78], [8.81, 1.47, 8.89], [7.16, 8.54, 0.95], [9.99, 3.51, 5.79], [7.29, 2.9, 2.8], [4.86, 10.08, 10.06], [3.7, 4.87, 0.19], [9.75, 9.12, 0.55], [0.31, 1.72, 1.42], [4.84, 2.08, 3.93], [2.05, 1.45, 4.34], [1.72, 6.82, 3.96], [7.27, 5.43, 4.86], [3.34, 2.18, 1.42], [8.11, 0.91, 0.71], [9.61, 4.11, 8.27], [9.15, 6.06, 10.15], [6.47, 5.39, 0.23], [6.33, 0.16, 5.29], [3.08, 1.4, 9.18], [4.62, 5.77, 2.78], [9.01, 0.16, 6.52], [0.65, 10.0, 5.64], [3.92, 3.74, 8.29], [9.67, 1.62, 3.92], [10.53, 7.22, 2.1], [0.52, 1.71, 7.12], [7.53, 2.74, 5.98], [3.76, 1.04, 6.47], [6.0, 0.96, 7.79], [1.06, 5.17, 1.02], [5.85, 2.53, 0.16], [1.65, 7.91, 10.35], [9.39, 8.29, 4.4], [5.15, 9.12, 7.65], [0.58, 0.28, 9.62], [3.37, 6.9, 8.28], [10.07, 5.63, 4.72], [4.57, 3.89, 5.64], [1.21, 3.14, 9.81], [1.1, 7.09, 6.51], [4.35, 6.58, 5.5], [1.9, 4.31, 6.57], [5.41, 8.23, 3.04], [1.88, 4.06, 3.35], [0.23, 9.85, 2.98], [8.11, 10.07, 3.11], [5.52, 0.09, 1.83], [2.82, 8.03, 1.88], [9.12, 3.52, 0.32], [9.61, 4.14, 2.73], [7.79, 6.53, 2.36], [7.77, 9.9, 9.21], [7.08, 8.45, 6.1], [3.63, 9.1, 4.79]], "Sn": [[0.95, 8.76, 1.31], [1.48, 7.72, 8.37], [7.2, 10.12, 7.2], [5.18, 4.16, 9.8], [9.17, 2.36, 7.25], [5.24, 7.56, 8.93], [0.49, 5.49, 3.02], [10.67, 4.64, 10.08], [0.06, 5.33, 6.73], [3.57, 7.42, 3.67], [5.36, 2.11, 2.04], [3.75, 5.27, 6.99], [5.93, 6.87, 1.56], [0.44, 10.49, 7.65], [6.67, 10.3, 0.17], [4.11, 0.06, 8.23]], "Zn": [[1.41, 0.73, 2.73], [5.46, 5.21, 4.46], [2.12, 2.86, 8.04], [5.16, 8.41, 5.79], [2.63, 10.59, 5.35], [7.69, 2.51, 10.03], [8.29, 5.14, 1.09], [9.5, 0.12, 10.18], [2.82, 6.54, 0.3], [6.19, 9.97, 3.59], [8.99, 8.14, 9.63], [0.6, 2.33, 5.11], [3.92, 9.5, 1.02], [2.64, 3.99, 1.54], [3.17, 3.12, 4.4], [8.28, 7.05, 5.44], [0.58, 8.05, 4.95]]}}, "density": {"method": "The volume that VASP's r²SCAN+rVV10 gave after the learned potential's quench.", "known_error": "It was 4% from the measured density (root mean square) in 45 oxide glasses and dense films.", "g_per_cm3": 7.09}, "thermal_conductivity": {"method": "Calculated by the harmonic theory of Allen and Feldman, in r²SCAN+rVV10 without spin, by our plane-wave PAW DFT code. That relaxed the cell's atoms again at its volume, to 0.003 eV/Å, and found its force constants by perturbation theory, at 500 eV and Γ. They were interpolated to 4×4×4 wavevectors, with the long-ranged forces of the Born charges. A mode's diffusivity sums its couplings to the others by the heat flux, and we gave that sum's delta function a Gaussian's standard deviation of 0.99 meV, which is four spacings of the lower half of the modes. The modes have Bose–Einstein statistics, and the structure is frozen at every temperature. Anharmonicity, the long free paths of sound waves, any electrons' heat and a film's interfaces are left out.", "known_error": "It usually reads low, and it failed its check on films. For about 55 bulk oxide glasses at room temperature, it gave a median 0.8 of the measured value, and 0.65 to 1.1 for eight in ten. About a quarter of those were measured as diffusivities, which we multiplied by our own heat capacities. For 19 oxide and nitride films the median was 0.8 too, but that range was 0.5 to 1.6, and it predicted the changes between one laboratory's films no better than assuming none. In–Zn and In–Ga–Zn oxides read 0.45 to 0.75, and no oxide of Hf or Zr could be checked. Other temperatures are nearly unchecked, and the cold values can be much lower still, as Si₃N₄'s was at 100 K.", "at_300_k_w_per_m_k": 0.881, "along_x_y_and_z_at_300_k_w_per_m_k": [0.906, 0.844, 0.893], "by_temperature_w_per_m_k": {"100 K": 0.468, "150 K": 0.631, "200 K": 0.745, "250 K": 0.825, "300 K": 0.881, "400 K": 0.949, "500 K": 0.986, "600 K": 1.01}}, "dielectric_response": {"method": "Perturbation theory in r²SCAN+rVV10 by our DFT code, on a shifted 2×2×2 mesh, with the ions' part from the harmonic modes at Γ. One soft mode can dominate that part in a cell.", "known_error": "These weren't themselves checked against measurements. In 356 oxide cells both constants were a median 2% above those of a method in VASP, whose static constant erred by about 25% against measured oxides. That one was 1.6 to 1.8 times too high for five of nine films with much La or Zr, and only 0.4 to 0.6 of the four highest measured constants, those of Nb₂O₅, SrTa₂O₆, LaLuO₃ and a bismuth borate.", "electronic_dielectric_constant": 4.34, "static_dielectric_constant": 16.9, "mean_born_charges_e": {"Hf": 4.93, "O": -2.2, "Sn": 4.15, "Zn": 2.22}}, "notes_on_the_results": {"remarks": ["1 of the 6 melts showed Bragg peaks at first, and ended amorphous only when cooled again, faster."]}, "run_times": ["r²SCAN+rVV10 relaxation, perturbation theory with a field and Allen–Feldman sums in our DFT code (103 atoms): 751 s on 16 vCPUs (AMD EPYC)."]}